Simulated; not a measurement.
{"formula": "BaCuTeF", "space_group": "P4/nmm", "property": "relaxed structure and ground state", "method": {"name": "AM05", "program": "VASP 6.6.1", "in_general": "The crystal is relaxed with density functional theory in VASP, a plane-wave PAW code, using AM05, a GGA functional, with spin. DFT starts from a learned potential's guess (PET-MAD or PET-OMat) where that lies near the starting structure, and from the starting structure too where the guess goes far. A few collinear magnetic orders are tried wherever a moment survives, and the relaxation keeps the starting symmetry unless such an order lowers it. All this is at 0 K, for perfectly ordered crystals, without zero-point energy, spin–orbit coupling, a Hubbard U or long-range dispersion forces. VASP gives the energies, forces and stresses, and our own optimiser moves the atoms and the cell, with the stress corrected for the finite cutoff.", "caveats": ["Spin–orbit coupling, which is left out, may narrow this gap. In our tests on 257 tellurides, pooled over methods from PBE and r²SCAN to hybrids and G₀W₀, it took 0.2 eV off the gap in the median, and up to 0.6."]}, "structure": {"origin_choice": 2, "cell": {"a": 4.369, "c": 9.358}, "sites": [["Ba", "2c", 0.25, 0.25, 0.3409], ["Cu", "2a", 0.75, 0.25, 0], ["Te", "2c", 0.25, 0.25, 0.8405], ["F", "2b", 0.75, 0.25, 0.5]], "relaxed_in": "AM05", "starting_structure": "a calculated one from the Materials Project", "before_relaxation": {"space_group": "P4/nmm", "origin_choice": 2, "cell": {"a": 4.449, "c": 9.527}, "sites": [["Ba", "2c", 0.25, 0.25, 0.3412], ["Cu", "2a", 0.75, 0.25, 0], ["Te", "2c", 0.25, 0.25, 0.8409], ["F", "2b", 0.75, 0.25, 0.5]]}}, "values": {"volume_Å3_per_atom": 22.33, "density_g_per_cm3": 6.46, "band_gap_eV": 0.89, "least_direct_gap_eV": 0.89, "magnetic_order": "none"}, "notes_on_the_results": {"notes": ["Relaxed BaCuTeF: space group P4/nmm, 8 atoms in the primitive cell, 22.33 Å³ per atom, 6.46 g/cm³", "Neighbours: Ba has 4 F at 2.64 Å and 4 Te at 3.53 Å [BaF₄Te₄ square antiprism]. Cu has 4 Te at 2.65 Å and 4 Cu at 3.09 Å [CuTe₄ tetrahedron]. Te has 4 Cu at 2.65 Å and 4 Ba at 3.53 Å. F has 4 Ba at 2.64 Å. The shortest Ba–Cu distance is 3.87 Å.", "Elemental F couldn't be calculated in AM05, so there is no formation energy.", "Magnetism: no moments survive from a start with parallel spins.", "Band gap (AM05): 0.89 eV, direct, at Γ. Spin–orbit coupling, which is left out, may narrow this gap. In our tests on 257 tellurides, pooled over methods from PBE and r²SCAN to hybrids and G₀W₀, it took 0.2 eV off the gap in the median, and up to 0.6."]}, "run_times": {"this_calculation": ["VASP, AM05 single point, 2 runs (8 atoms): 28 s (32 k-points, spin-polarised, light settings) and 29 s (128 k-points) on 16 vCPUs (Intel Xeon).", "The learned potential PET-OMat, finite-difference Hessian to precondition DFT's relaxation (8 atoms): 8 s on 4 vCPUs (AMD EPYC).", "VASP, AM05 relaxation (8 atoms, 64 k-points, 3 steps): 49 s on 16 vCPUs (Intel Xeon).", "VASP, AM05 single point with band energies (8 atoms, 128 k-points, bands at 100 k-points): 76 s on 16 vCPUs (Intel Xeon).", "Together these used 49 vCPU-minutes."]}}